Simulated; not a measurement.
{"formula": "Sr2CoNbO6", "space_group": "Fm-3m", "property": "phonon spectrum", "method": {"name": "harmonic phonons by finite displacements in r²SCAN+U", "program": "The DFT code for the forces and phonopy 4.13 for the interpolation, with our own scripts for the force constants and sums", "known_error": "In our tests of r²SCAN on insulators without moments, the highest optical frequency at Γ, without any longitudinal shift, was typically 1.3% from the measured one (91 crystals) and the entropy at 298 K 1.2% (62), with nine in ten within about 6 and 4%, but one soft polar mode was 30% too low."}, "notes": ["The force constants are from frozen waves at 4 distinct wavevectors, on a superlattice that is at least 10 Å across.", "Its magnetic state has less symmetry than its space group, as has any distortion that comes with it, which can split modes, and where it makes two kinds of one named point, the softer is listed.", "The LO–TO splitting is from Born charges and ε∞ found by perturbation theory with r²SCAN+U.", "The sums over the modes are given whether or not the crystal survives to each temperature, and leave out anharmonicity and thermal expansion.", "An instability between the calculated wavevectors could be missed, as could a weak one to a uniform strain.", "The Debye temperature is that of a Debye spectrum with the same mean frequency, and can lie far from the usual one, which rests on the sound waves.", "The dispersion's lines are in the reciprocal axes of the conventional cell, and run from Γ up to the wave that doubles the primitive cell. A point with * is interpolated, which is least sure for the lowest branches, and can make a real mode imaginary. At ζ = 0 the longitudinal modes have their shift for that direction.", "The remaining notes are on the crystal's structure and ground state.", "In a compound of low-spin Fe, Co or Ni without moments, the gap in r²SCAN+U can be too wide as well as too narrow."], "values": {"has_imaginary_modes": false, "highest_frequency_cm-1": 847, "optical_frequencies_at_gamma_cm-1": [43, 43, 43, 142, 142, 142, 149, 149, 149, 310, 310, 310, 330, 330, 330, 402, 402, 402, 438, 438, 438, 584, 584, 584, 667, 667, 845], "frequencies_at_zone_boundary_cm-1": {"X": [86, 106, 106, 111, 113, 113, 175, 175, 184, 219, 270, 270, 275, 308, 308, 332, 341, 341, 361, 361, 434, 434, 466, 500, 571, 575, 575, 670, 779, 823], "L": [100, 100, 111, 124, 124, 146, 185, 185, 188, 188, 212, 243, 247, 296, 306, 306, 364, 364, 386, 386, 425, 425, 465, 478, 634, 634, 644, 644, 802, 829]}, "dispersion_cm-1": {"(ζ, 0, 0)": {"ζ = 0": [0, 0, 0, 43, 43, 43, 142, 142, 142, 149, 149, 174, 310, 310, 310, 330, 330, 366, 402, 402, 438, 438, 438, 455, 584, 584, 667, 667, 779, 845], "ζ = 1/2*": [67, 87, 87, 127, 129, 129, 138, 162, 162, 179, 180, 201, 308, 312, 313, 321, 339, 340, 387, 388, 440, 440, 452, 472, 589, 590, 638, 679, 795, 842], "ζ = 1": [86, 106, 106, 111, 113, 113, 175, 175, 184, 219, 270, 270, 275, 308, 308, 332, 341, 341, 361, 361, 434, 434, 466, 500, 571, 575, 575, 670, 779, 823]}, "(ζ, ζ, 0)": {"ζ = 0": [0, 0, 0, 43, 43, 43, 142, 142, 142, 149, 149, 174, 310, 310, 310, 330, 330, 366, 402, 402, 438, 438, 438, 455, 584, 584, 667, 667, 779, 845], "ζ = 1/2*": [97, 101, 113, 127, 127, 153, 184, 184, 191, 191, 194, 224, 267, 290, 317, 332, 343, 367, 380, 410, 412, 419, 475, 475, 597, 634, 645, 657, 802, 839], "ζ = 1": [86, 106, 106, 111, 113, 113, 175, 175, 184, 219, 270, 270, 275, 308, 308, 332, 341, 341, 361, 361, 434, 434, 466, 500, 571, 575, 575, 670, 779, 823]}, "(ζ, ζ, ζ)": {"ζ = 0": [0, 0, 0, 43, 43, 43, 142, 142, 142, 149, 149, 174, 310, 310, 310, 330, 330, 366, 402, 402, 438, 438, 438, 455, 584, 584, 667, 667, 779, 845], "ζ = 1/4*": [73, 74, 125, 126, 127, 127, 129, 139, 139, 166, 166, 184, 290, 315, 315, 338, 338, 341, 397, 397, 433, 433, 452, 467, 600, 600, 665, 665, 786, 841], "ζ = 1/2": [100, 100, 111, 124, 124, 146, 185, 185, 188, 188, 212, 243, 247, 296, 306, 306, 364, 364, 386, 386, 425, 425, 465, 478, 634, 634, 644, 644, 802, 829]}}, "density_of_states": {"bin_width_cm-1": 50, "percent_of_modes": [0, 4, 16, 12, 7, 6, 11, 9, 7, 6, 0, 4, 6, 3, 0, 3, 4]}, "mean_frequency_cm-1": 347, "mean_frequency_by_element_cm-1": {"Sr": 132, "Co": 337, "Nb": 271, "O": 433}, "debye_temperature_of_the_mean_frequency_K": 666, "widest_gap_cm-1": 100, "branch_groups": [{"branches": 24, "range_cm-1": [0, 500], "kinetic_energy_percent": {"O": 51, "Sr": 25, "Co": 12, "Nb": 12}}, {"branches": 4, "range_cm-1": [571, 679], "kinetic_energy_percent": {"O": 96}}, {"branches": 1, "range_cm-1": [779, 803], "kinetic_energy_percent": {"O": 93}}, {"branches": 1, "range_cm-1": [811, 847], "kinetic_energy_percent": {"O": 98}}], "zero_point_energy_meV_per_atom": 64.6, "vibrational_free_energy_meV_per_atom": {"50 K": 64, "100 K": 63, "200 K": 54, "298 K": 36, "600 K": -52, "1000 K": -225}, "vibrational_entropy_J_per_K_mol_atoms": {"50 K": 1.1, "100 K": 4.9, "200 K": 13.2, "298 K": 20.2, "600 K": 35.2, "1000 K": 47.4}, "isochoric_heat_capacity_J_per_K_mol_atoms": {"50 K": 3.0, "100 K": 8.3, "200 K": 15.6, "298 K": 19.3, "600 K": 23.2, "1000 K": 24.3}, "isochoric_specific_heat_at_298_K_J_per_g_K": 0.457, "mean_on_site_force_constant_N_per_m": {"Sr": 103, "Co": 445, "Nb": 505, "O": 215}, "rms_displacement_along_one_axis_at_298_K_Å": {"Sr": 0.078, "Co": 0.047, "Nb": 0.051, "O": 0.083}, "rms_displacement_along_one_axis_at_0_K_Å": {"Sr": 0.04, "Co": 0.032, "Nb": 0.03, "O": 0.057}}, "structure": {"cell": {"a": 7.771}, "sites": [["Sr", "8c", 0.25, 0.25, 0.25], ["Co", "4a", 0, 0, 0], ["Nb", "4b", 0.5, 0.5, 0.5], ["O", "24e", 0.2462, 0, 0]], "relaxed_in": "r²SCAN+U (U = 2.3 eV on Co)", "starting_structure": "a calculated one from the Materials Project"}, "ground_state": {"method": "r²SCAN+U", "program": "dft", "energy_above_hull_meV_per_atom": 0, "magnetic_order": "none"}, "notes_on_the_results": {"notes": ["The optical frequencies at Γ are without the shift of the longitudinal modes, which takes none above the highest.", "The zone's boundary is listed only where a wave doubles the cell. The softest mode there has 100% of its kinetic energy on O, and moves the atoms mostly across the wavevector. O moves furthest.", "The remaining notes are on the crystal's structure and ground state.", "The crystal's relaxation began in space group I4/mmm with 10 atoms in the primitive cell, and ended within 0.03 Å of the higher symmetry of space group Fm-3m."]}, "run_times": {"this_property": ["r²SCAN+U single point, 11 runs (10 atoms, 6×6×6 k-mesh): 10 to 28 s each on 4 vCPUs (AMD EPYC), summing to 4.6 min.", "r²SCAN+U single point, 21 runs (20 atoms, 108 k-points): 12 to 21 s each on 16 vCPUs (AMD EPYC), summing to 5.5 min.", "r²SCAN+U DFPT permittivity and Born charges with their ground state (10 atoms, 5×5×5 k-mesh, 6×6×6 k-mesh for the field's response in a reduced basis, 640-point k-mesh for the sum of the electric susceptibility): 79 s on 16 vCPUs (AMD EPYC).", "phonopy, phonon spectrum and thermal properties from given force constants (10 atoms): 3 s on 4 vCPUs (Intel Xeon).", "phonopy, phonon density of states from given force constants (10 atoms): 2 s on 4 vCPUs (Intel Xeon).", "phonopy, phonon dispersion from given force constants (10 atoms): 2 s on 4 vCPUs (Intel Xeon).", "Together these used 2.1 vCPU-hours."]}}